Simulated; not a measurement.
{"formula": "La4Mg7Ge6", "space_group": "C2/m", "property": "magnetic moments under pressure", "method": {"name": "r²SCAN, from cells of slightly less and more volume with the shape and atoms relaxed, at 0 K", "program": "dft", "known_error": "In our tests of r²SCAN on three strongly magnetic metals, the net moment's fall with pressure was within 12% of the measured one in two of them, but three times too small in YFe₂, and in 29 crystals whose d ln m/d ln V was 1 or more, another meta-GGA found no magnetic order in half, and typically differed by a factor of two in the rest."}, "caution": "The crystal's structure or ground state is in some doubt; see the notes after the results.", "structure": {"cell": {"a": 16.903, "b": 4.467, "c": 12.682, "beta": 122.14}, "sites": [["La", "4i", 0.1304, 0, 0.3408], ["La", "4i", 0.2334, 0, 0.1101], ["Mg", "2a", 0, 0, 0], ["Mg", "4i", 0.1877, 0, 0.6559], ["Mg", "4i", 0.4412, 0, 0.1063], ["Mg", "4i", 0.4615, 0, 0.3627], ["Ge", "4i", 0.1043, 0, 0.8074], ["Ge", "4i", 0.352, 0, 0.4713], ["Ge", "4i", 0.3798, 0, 0.8504]], "relaxed_in": "r²SCAN", "starting_structure": "a measured one from the Crystallography Open Database"}, "values": {"log_moment_slope_with_log_volume": 1.22, "hydrostatic_bulk_modulus_GPa": 60.8}, "ground_state": {"method": "r²SCAN", "program": "dft", "energy_above_hull_meV_per_atom": 0, "magnetic_order": "ferromagnetic", "kind_of_order_is_decided_in_this_method": false}, "notes_on_the_results": {"notes": ["With 2% less and more volume (steps of 0.02 in ln V), and the shape and atoms relaxed, in the same magnetic order, the pressure changes by +1.27 and −1.17 GPa, which is a bulk modulus of 60.8 GPa. Each 1% of volume changes a by 0.35%, b by 0.29% and c by 0.39%, and the angles too.", "The integral of the spin density's size, which is 0.07 μB per atom, changes by −2.44% when squeezed and by +2.45% when stretched, so d ln m/d ln V is 1.22. The net moment changes by −0.021 and +0.021 μB per formula unit.", "The remaining notes are on the crystal's structure and ground state.", "The magnetic order is undecided, since a rougher run with opposed spins, which are slight within the atomic spheres, ended near or below parallel spins and wasn't followed up. DFT often gives a metal weak moments that the real one lacks, so this one's may not be real."]}, "run_times": {"this_property": ["r²SCAN relaxation in a fixed cell, 7 runs (17 atoms, 240 k-points, spin-polarised): from 1.7 min (3 steps) to 3.1 min (4 steps) on 16 vCPUs (AMD EPYC), summing to 17 min."]}}